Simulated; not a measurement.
{"formula": "NaBeTiTe3", "space_group": "P2_1/m", "property": "band gap", "method": {"name": "HSE06, without phonons or spin–orbit coupling", "program": "dft", "known_error": "In our tests on 44 magnetic insulators of 3d metals, HSE06 missed the measured gap, mostly an edge of absorption, by 0.7 eV on average, and was usually too wide."}, "notes": ["Spin–orbit coupling, which is left out, may narrow or close this gap.", "In our tests on 257 tellurides, it took 0.2 eV off the gap in the median, and up to 0.6.", "HSE06 can hold up moments and open a false gap in a compound that is really a metal, as many with one d electron or a mixed valence are.", "HSE06 with spin–orbit coupling isn't set up here for magnets.", "Coordinates of k are in the reciprocal axes of the conventional cell.", "The remaining notes are on the crystal's structure and ground state.", "r²SCAN+rVV10 can give a metal moments that are too large, or that the real one lacks, and can choose the wrong order."], "caution": "Some of these results are doubtful; see the notes after them.", "structure": {"cell": {"a": 8.881, "b": 3.956, "c": 9.402, "beta": 108.11}, "sites": [["Na", "2e", 0.1777, 0.25, 0.2295], ["Be", "2e", 0.0771, 0.25, 0.5921], ["Ti", "2e", 0.6398, 0.25, 0.1266], ["Te", "2e", 0.1247, 0.25, 0.8607], ["Te", "2e", 0.5562, 0.25, 0.8202], ["Te", "2e", 0.784, 0.25, 0.4673]], "relaxed_in": "r²SCAN+rVV10", "starting_structure": "a calculated one from the Alexandria database"}, "values": {"band_gap_eV": 0.59, "gap_type": "direct", "valence_top_at": "Γ", "conduction_bottom_at": "Γ", "least_direct_gap_eV": 0.59, "band_gap_with_spin_orbit_eV": null}, "ground_state": {"method": "r²SCAN+rVV10", "program": "dft", "energy_above_hull_meV_per_atom": 55, "band_gap_eV": 0.0, "band_gap_with_spin_orbit_eV": 0.0, "magnetic_order": "ferromagnetic", "kind_of_order_is_decided_in_this_method": false}, "notes_on_the_results": {"notes": ["Both edges belong to the majority spin.", "The valence bands are as high at the zone-boundary point k = (0.5, 0, −0.5), to within 0.01 eV.", "HSE06's state is the lower of two that were found with the d or f orbitals filled differently, by 6 meV per atom.", "The structure was relaxed as a metal's, since r²SCAN+rVV10 leaves it no gap.", "The remaining notes are on the crystal's structure and ground state.", "The magnetic order is undecided, since the lowest states are too close to rank with confidence."]}, "run_times": {"this_property": ["HSE06 single point with band energies (12 atoms, 48 k-points, bands at 7 k-points, spin-polarised): 1.7 min on 16 vCPUs (Intel Xeon).", "HSE06 single point with band energies, 2 runs (12 atoms, 48 k-points, bands at 7 k-points, spin-polarised): 80 to 95 s each on 32 vCPUs (Intel Xeon).", "PBEsol+U single point, 2 runs (12 atoms, 12 k-points, spin-polarised): 15 to 21 s each on 4 vCPUs (Intel Xeon).", "PBEsol+U search for the lowest filling of the orbitals (12 atoms, 12 k-points, spin-polarised, light settings): 2.9 min on 4 vCPUs (Intel Xeon).", "Together these used 2.2 vCPU-hours."]}}